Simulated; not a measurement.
{"formula": "ZnAl2O4", "space_group": "Fd-3m", "property": "relaxed structure and ground state", "method": {"name": "SCAN", "program": "VASP 6.6.1", "in_general": "The crystal is relaxed with density functional theory in VASP, a plane-wave PAW code, using SCAN, a meta-GGA functional, with spin. DFT starts from a learned potential's guess (PET-MAD or PET-OMat) where that lies near the starting structure, and from the starting structure too where the guess goes far. A few collinear magnetic orders are tried wherever a moment survives, and the relaxation keeps the starting symmetry unless such an order lowers it. All this is at 0 K, for perfectly ordered crystals, without zero-point energy, spin–orbit coupling, a Hubbard U or long-range dispersion forces. VASP gives the energies, forces and stresses, and our own optimiser moves the atoms and the cell, with the stress corrected for the finite cutoff."}, "values": {"volume_Å3_per_atom": 9.36, "density_g_per_cm3": 4.65, "formation_energy_eV_per_atom": -2.931, "band_gap_eV": 4.74, "least_direct_gap_eV": 4.74, "magnetic_order": "none"}, "structure": {"origin_choice": 2, "cell": {"a": 8.063}, "sites": [["Zn", "8a", 0.125, 0.125, 0.125], ["Al", "16d", 0.5, 0.5, 0.5], ["O", "32e", 0.2642, 0.2642, 0.2642]], "relaxed_in": "SCAN", "starting_structure": "a measured one from the Crystallography Open Database", "before_relaxation": {"space_group": "Fd-3m", "origin_choice": 2, "cell": {"a": 8.085}, "sites": [["Zn", "8a", 0.125, 0.125, 0.125], ["Al", "16d", 0.5, 0.5, 0.5], ["O", "32e", 0.2644, 0.2644, 0.2644]]}}, "measured": ["Measured at an unlisted temperature: a = 8.085 Å (Popovic et al., American Mineralogist, 2009; COD 9013642). The relaxed volume is 0.8% smaller. In the measured cell, the relaxed fractional coordinates put every atom within 0.01 Å of its measured place."], "notes_on_the_results": {"notes": ["Relaxed ZnAl₂O₄: space group Fd-3m, 14 atoms in the primitive cell, 9.36 Å³ per atom, 4.65 g/cm³", "Neighbours: Zn has 4 O at 1.94 Å [ZnO₄ tetrahedron]. Al has 6 O at 1.91 Å [AlO₆ octahedron, angles 83 to 97°]. O has 3 Al at 1.91 Å and 1 Zn at 1.94 Å. The shortest Al–Al distance is 2.85 Å, Zn–Al 3.34 Å and Zn–Zn 3.49 Å.", "Formation energy: −2.931 eV per atom, from hcp Zn (space group P6_3/mmc), fcc Al (space group Fm-3m) and O₂ molecules.", "Magnetism: no moments survive from a start with parallel spins.", "Band gap (SCAN): 4.74 eV, direct, at Γ."]}, "run_times": {"this_calculation": ["VASP, SCAN single point, 2 runs (14 atoms): 4.0 min (4×4×4 k-mesh, spin-polarised, light settings) and 4.3 min (6×6×6 k-mesh) on 4 vCPUs (Intel Xeon).", "The learned potential PET-OMat, finite-difference Hessian to precondition DFT's relaxation (14 atoms): 11 s on 4 vCPUs (AMD EPYC).", "VASP, SCAN relaxation (14 atoms, 4×4×4 k-mesh, 3 steps): 2.8 min on 16 vCPUs (AMD EPYC).", "VASP, SCAN single point with band energies (14 atoms, 4×4×4 k-mesh, bands at 42 k-points): 9.6 min on 4 vCPUs (AMD EPYC).", "Together these used 1.9 vCPU-hours."]}}